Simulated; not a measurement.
{"formula": "NbW2Se2S4", "space_group": "R3m", "property": "band gap", "method": {"name": "HSE06, without phonons or spin–orbit coupling", "program": "dft", "known_error": "In our one test on a magnet of a 4d or 5d metal HSE06's gap was about 2 eV wider than the measured one, and in 44 magnetic insulators of 3d metals it missed by 0.7 eV on average."}, "notes": ["Whether the gap is direct is judged in the zone of the magnetic cell, which is 4 times as large as the crystal's primitive cell and folds its bands.", "HSE06 with spin–orbit coupling isn't set up here for magnets.", "Spin–orbit coupling, which is left out, may change this gap.", "An atomic sphere holds only a third to three quarters of a 4d or 5d ion's spin."], "caution": "Some of these results are doubtful; see the notes after them.", "structure": {"cell": {"a": 3.26, "c": 56.889}, "sites": [["Nb", "3a", 0, 0, 0], ["W", "3a", 0, 0, 0.2205], ["W", "3a", 0, 0, 0.7787], ["Se", "3a", 0, 0, 0.3027], ["Se", "3a", 0, 0, 0.3639], ["S", "3a", 0, 0, 0.0851], ["S", "3a", 0, 0, 0.139], ["S", "3a", 0, 0, 0.8602], ["S", "3a", 0, 0, 0.9141]], "relaxed_in": "r²SCAN+rVV10", "starting_structure": "a calculated one from the Alexandria database"}, "values": {"band_gap_eV": 0.11, "gap_type": "direct", "least_direct_gap_eV": 0.11, "band_gap_with_spin_orbit_eV": null, "sizes_of_the_largest_moments_within_atomic_spheres_μB": {"Nb": 0.51}}, "ground_state": {"method": "r²SCAN+rVV10", "program": "dft", "energy_above_hull_meV_per_atom": 56, "band_gap_eV": 0.0, "band_gap_with_spin_orbit_eV": 0.0, "magnetic_order": "antiferromagnetic"}, "notes_on_the_results": {"notes": ["HSE06 can hold up moments and open a false gap in a compound of a 4d or 5d metal that is really a metal, as many ruthenates and molybdates are.", "The remaining notes are on the crystal's structure and ground state.", "The crystal's relaxation began in space group P3m1 with 9 atoms in the primitive cell, and didn't keep that symmetry.", "DFT often gives a metal weak moments that the real one lacks, so this one's may not be real.", "Against the structure on which the magnetic orders were first compared, the lowest one's relaxation strains the crystal by up to 5.2% and shifts atoms by up to 0.80 Å.", "The ground state's bands, in r²SCAN+rVV10, touch or overlap only slightly, and that functional can close a real gap.", "Spin–orbit coupling takes the ground state's density of states at the Fermi level from 0.06 to 0.34 per eV per atom.", "The moments vanish in a run with spin–orbit coupling, so the magnetic order that is given may exist only without it."]}, "run_times": {"this_property": ["HSE06 single point with band energies, 4 runs (36 atoms, 16 k-points, spin-polarised): from 3.1 min (bands at 5 k-points) to 4.7 min (bands at 9 k-points) on 32 vCPUs (AMD EPYC), summing to 15 min.", "PBEsol+U single point, 4 runs (36 atoms, 6 k-points, spin-polarised): 24 to 30 s each on 4 vCPUs (AMD EPYC), summing to 1.8 min.", "PBEsol+U search for the lowest filling of the orbitals (36 atoms, 6 k-points, spin-polarised, light settings): 3.0 min on 4 vCPUs (AMD EPYC).", "Together these used 8.6 vCPU-hours."]}}